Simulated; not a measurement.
{"formula": "KCrF3", "space_group": "I4/mcm", "property": "refractive index and optical absorption", "method": {"name": "r²SCAN+U by independent particles, moved to HSE06's gap, without excitons, local fields, phonons or spin–orbit coupling", "program": "dft", "known_error": "We have no test on magnets, and in our tests on 54 other crystals with direct gaps over 1.2 eV, it missed the refractive index measured below the gap by 3% on average."}, "notes": ["In a magnet one shift for all transitions is crude, and those within an ion's own shell, which colour many such crystals, are missing.", "The onsets share the error of HSE06's gap. In our tests on 44 magnetic insulators of 3d metals, HSE06 missed the measured gap, mostly an edge of absorption, by 0.7 eV on average, and was usually too wide.", "The remaining notes are on the crystal's structure and ground state.", "In our tests on five chlorides and bromides, the gap in r²SCAN with a U was up to 1.5 eV too narrow. We have tested no fluoride, whose gap may be several eV too narrow.", "r²SCAN+U can choose the wrong magnetic order, or give one to a crystal that really has none."], "caution": "The crystal's structure or ground state is in some doubt; see the notes after the results.", "structure": {"cell": {"a": 6.055, "c": 8.004}, "sites": [["K", "4a", 0, 0, 0.25], ["Cr", "4d", 0, 0.5, 0], ["F", "4b", 0, 0.5, 0.25], ["F", "8h", 0.2297, 0.7297, 0]], "relaxed_in": "r²SCAN+U (U = 1 eV on Cr)", "starting_structure": "a measured one from the Crystallography Open Database"}, "values": {"refractive_index_at_long_wavelengths": 1.55, "electronic_permittivity": 2.4, "refractive_index_at_589_nm": 1.59, "refractive_index_at_589_nm_by_polarisation": {"across c": 1.64, "along c": 1.49}, "birefringence_at_long_wavelengths": 0.102, "birefringence_at_589_nm": 0.145, "abbe_number": 15, "onset_of_direct_absorption_at_1_per_μm_eV": 3.53, "onset_above_band_gap_eV": 0.03, "onset_of_direct_absorption_at_10_per_μm_eV": 3.62, "direct_absorption_at_589_nm_per_μm": 0, "efficiency_of_an_ideal_solar_cell_0.5_μm_thick_by_direct_absorption_percent": 1.1}, "ground_state": {"method": "r²SCAN+U", "program": "dft", "energy_above_hull_meV_per_atom": 46, "magnetic_order": "antiferromagnetic"}, "notes_on_the_results": {"notes": ["Every transition is moved up by 1.49 eV, which makes the least direct gap 3.53 eV, as in HSE06. The band gap in HSE06 is 3.50 eV, and without phonons nothing is absorbed between the two.", "The transition across r²SCAN+U's least direct gap is weak: its Kane energy 2|p|²/m is 0.11 eV, as a mean over polarisations (0.17 across c and 0.00 along c). No transition at that point up to 3.0 eV higher has a mean Kane energy of 1 eV. But absorption is strong just above that gap, so the transition across the least direct gap doesn't describe the edge.", "Some polarisation reaches 1 per μm at 3.53 eV, and at 3.78 eV all of them do, a spread of 0.25 eV. By axis, it is first reached at 3.53 eV across c and 3.78 eV along c.", "Up to 11 eV, the mean ε₂, smoothed by 0.1 eV, has peaks of 2.8 at 3.8 eV, 0.32 at 7.3 eV and 0.80 at 9.4 eV.", "The remaining notes are on the crystal's structure and ground state.", "The lowest calculated mixture of competing phases rests on the fitted energy of Cr, with which that metal's compounds are usually off by 0.1 eV for each of its atoms, and seldom by over 0.3. Alloys and other metal-rich compounds of Cr are left out in r²SCAN+U, and one of them might lower the mixture."]}, "run_times": {"this_property": ["HSE06 single point with band energies (20 atoms, 32 k-points, bands at 2 k-points, spin-polarised): 66 s on 16 vCPUs (AMD EPYC).", "r²SCAN+U single point with independent-particle optics (20 atoms, 144 k-points, 36-point k-mesh for the optics, 170 bands, k·p interpolation between the k-points, spin-polarised): 44 s on 16 vCPUs (AMD EPYC).", "r²SCAN+U single point with independent-particle optics (20 atoms, 144 k-points, 1 k-point for the optics, 50 empty bands, spin-polarised): 28 s on 16 vCPUs (AMD EPYC).", "Together these used 37 vCPU-minutes."]}}